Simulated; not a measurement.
{"formula": "LiTl2RuCl6", "space_group": "P-3m1", "property": "Mössbauer parameters", "of": {"nucleus": "99Ru"}, "method": {"name": "r²SCAN+rVV10", "program": "dft", "known_error": "In our tests its isomer shifts missed 11 measured ones by 0.06 mm/s on average, of a range of 1.9."}, "notes": ["The parameters are for atoms at rest. Velocities are for the γ ray of 89.4 keV. The coupling is eQVzz, for the excited level's tabulated quadrupole moment Q of +231 mb (Stone, IAEA, INDC(NDS)-0833, 2021).", "The hyperfine field rests on the calculated magnetic order, leaves out its orbital and dipolar parts, which can be as large, and isn't given as a value. In our tests on two oxides, with parallel spins, it was 0.9 and 2.9 times the measured one.", "The isomer shift is against Ru metal, from the density at the nucleus by a straight line that is fitted to the measured shifts of 11 sites. Four of those are complex ions, which we calculated in salts of our own choice. We haven't compared this nucleus's calculated couplings with measured ones.", "Spin–orbit coupling is left out, which can move the gradients at and beside Tl. In our tests it moved some heavy elements' by next to nothing, and Bi's in Bi₂Se₃ by over half.", "The gradients are those of the magnetic state, whose order, uneven filling of the orbitals or slight distortion can give a site a gradient or an asymmetry that the structure's symmetry forbids.", "The gradient at Ru depends on how its open d shell is filled, which spin–orbit coupling, left out here, can change. In our tests on four salts of Fe with nearly degenerate d orbitals, the splittings were mostly 1.6 to 3 times too large.", "Where the asymmetry is near 1, the signs and Vzz's axis say little.", "The remaining notes are on the crystal's structure and ground state.", "Without a U, the gap in r²SCAN+rVV10 of a compound with moments on an open d shell can be several times too narrow.", "The magnetic orders were compared without spin–orbit coupling, which is strong on Ru, and can change which is lowest.", "r²SCAN+rVV10 can choose the wrong magnetic order, or give one to a crystal that really has none."], "caution": "The crystal's structure or ground state is in some doubt; see the notes after the results.", "structure": {"cell": {"a": 6.829, "c": 5.883}, "sites": [["Li", "1a", 0, 0, 0], ["Tl", "2d", "1/3", "2/3", 0.2857], ["Ru", "1b", 0, 0, 0.5], ["Cl", "6i", 0.1634, 0.8366, 0.7327]], "relaxed_in": "r²SCAN+rVV10", "starting_structure": "a calculated one, made by putting other elements into a structure from the Materials Project or the Crystallography Open Database and relaxing it with the learned potential PET-OMat"}, "values": {"sites": {"Ru": {"isomer_shift_mm_per_s": -0.63, "quadrupole_coupling_mm_per_s": 1.27, "Vzz_1e21_V_per_m2": 16.4, "asymmetry": 0.93, "Vzz_axis": "at 51° to its shortest bond (to Cl)", "contact_hyperfine_field_T": null}}}, "ground_state": {"method": "r²SCAN+rVV10", "program": "dft", "energy_above_hull_meV_per_atom": 8, "magnetic_order": "antiferromagnetic"}, "notes_on_the_results": {"notes": ["At Ru the calculation gives a contact hyperfine field of size 19.0 T.", "By Löwdin's projections, Ru's d orbitals hold 6.83 electrons, and dxy + dx²−y² − (dxz + dyz)/2 − dz² is +0.51, with z along the axis of Vzz. These counts move charge from anions to cations, so they compare only between sites with like neighbours, and to about 0.03 electron. A positive imbalance makes Vzz more positive, but uneven p orbitals, which aren't counted, often outweigh it.", "The remaining notes are on the crystal's structure and ground state.", "In its magnetic order, a distortion strains the crystal by up to 0.9% and shifts atoms by up to 0.02 Å, which is averaged out in the structure that is given."]}, "run_times": {"this_property": ["r²SCAN+rVV10 single point with electric field gradients (20 atoms, 144 k-points, spin-polarised): 2.3 min on 16 vCPUs (Intel Xeon).", "r²SCAN+rVV10 single point (20 atoms, 144 k-points, spin-polarised): 4.1 min on 16 vCPUs (Intel Xeon).", "Together these used 1.7 vCPU-hours."]}}